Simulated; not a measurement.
{"fragment": "CCHC(C)CHCHCC", "formula": "C8H3", "face": "Ru(0001)", "about": "Part of a network of reactions for the thermal atomic layer deposition of Ru on itself. The slab was cut from the crystal at rev-vdW-DF2's lattice (a = 2.711, c = 4.276 Å), and is 6.4 Å thick, with its lowest 50% of atoms held. In rev-vdW-DF2's tests of this slab with Cl, CO and an adatom, a finer k-mesh than the energies' moved an energy of adsorption by up to 0.01 eV (0.5%), a wider cell (where the site was the same) by 0.01 eV (0.6%), and more held layers by 0.07 eV (3.3%), where the percentages are of those energies' mean size.", "method": "Plane-wave PAW DFT. rev-vdW-DF2 made the structures and vibrations, from starts that learned potentials proposed, and r²SCAN+rVV10, optB88-vdW and RPBE are single points on those structures. optB88-vdW is close kin to rev-vdW-DF2, so their agreement shows little, and RPBE has no dispersion, so it binds large fragments too weakly. A star marks what is adsorbed. Each fragment is alone in its cell on a clean face, where a film that grows is crowded and rough. Energies are electronic, with no zero-point energy unless they say so. The slab is Ru64, with its lowest 32 atoms held, in a cell of 1.02 nm² by 25 Å, with a dipole correction. Its k-mesh is 2×2 shifted for structures and 3×3 shifted for energies, which are extrapolated from a Gaussian smearing of 0.2 eV. Each energy had a search for lower electronic states. rev-vdW-DF2's also tested for a magnet, and the other methods have spin only where it found one. Free molecules and solids were relaxed in rev-vdW-DF2 too, in cells and meshes of their own, and each method has one cutoff for them and the slab. Atoms count as bonded within 1.22 times the sum of their covalent radii plus 0.1 Å, and hollows of different stacking aren't told apart. Wavenumbers are with the slab held still, so by the reduced mass the stretch of a bond to one of its atoms is too low, by up to about half where that atom is much the lighter.", "search": "The learned potential PET-MAD relaxed 112 starts, which were made by docking it at random sites. It then tried 96 changes to the lowest. Another learned potential relaxed 144 more starts. DFT relaxed 5 of the proposed structures.", "known_errors": ["Against 9 binding energies of H, O and small molecules on Ru, Rh and Ir, derived from measurements, the mean absolute error was 0.33 eV (29% of the mean size) in rev-vdW-DF2, 0.49 (43%) in r²SCAN+rVV10, 0.33 (29%) in optB88-vdW and 0.29 (25%) in RPBE. In rev-vdW-DF2, all of them were too strong. RPBE's error is mostly that of NH₃ and two alkanes, which it binds too weakly or not at all. In rev-vdW-DF2, 7 differences between them of over 0.2 eV (0.61 on average) were 25% off, and 100% had the right sign. So rev-vdW-DF2 missed our pass mark (0.2 eV and 25%, with differences under 50% off and 85% right in sign). Trends between faces are barely tested. No measured case had a halogen, a precursor or a large ligand, or was on Mo or a compound.", "A random 75 early fragments were searched again, about three times as hard and from another seed. In rev-vdW-DF2 that found a state over 0.1 eV lower (3% of a mean formation energy) in 6 of them, by at most 0.8 eV. The larger ones among them had had about 50 to 65 starts on PET-MAD, where later ones have 112."], "first_starts_that_became_something_else_on_PET-MAD": {"cyclo[C(C)CCHC(C)CHCH]*": 6, "cyclo[C(CHC)CCCCHCH]*": 5, "cyclo[C(CHC)CCH(CHCC)]*": 2, "CCCHCHC(CH)CC*": 1, "others": 4}, "formation_energy_eV": {"reaction": "8 CH4(g) → CCHC(C)CHCHCC* + 14.5 H2(g)", "rev-vdW-DF2": 8.21, "r²SCAN+rVV10": 9.13, "optB88-vdW": 8.53, "RPBE": 11.11, "range": "2.90 eV, 31% of their mean size (0.92 eV without RPBE)", "signs": "agree"}, "in_rev-vdW-DF2": {"bonded": "C to 3 Ru (×4); C to 1 Ru (×4)", "bonds_to_the_slab_Å": {"C1–Ru(s)": [2.0, 2.09, 2.16], "C2–Ru(s)": [2.07, 2.4, 2.48], "C3–Ru(s)": [2.3], "C5–Ru(s)": [2.34], "C7–Ru(s)": [2.17], "C8–Ru(s)": [1.99, 2.0, 2.13], "C9–Ru(s)": [2.27], "C11–Ru(s)": [1.97, 2.04, 2.14]}, "own_bonds_Å": {"C1–C2": 1.37, "C2–C3": 1.43, "C3–C5": 1.43, "C5–C7": 1.48, "C7–C8": 1.45, "C7–C9": 1.45, "C9–C11": 1.43}, "bader_charge_e": -1.75, "bader_charges_e": {"C1": -0.44, "C2": -0.32, "C3": -0.04, "C5": -0.08, "C7": -0.05, "C8": -0.49, "C9": -0.05, "C11": -0.49}, "work_function_eV": {"clean": 5.3, "with_it": 4.68}, "d_band_centre_of_the_bonded_atoms_when_clean_eV": -1.46, "largest_move_of_a_slab_atom_Å": 0.21, "wavenumbers_cm-1": "201 212 258 303 332 341 373 399 423 441 471 490 521 550 606 615 727 789 835 850 871 936 1098 1157 1182 1240 1302 1321 1377 1496 3033 3042 3062", "poses_and_their_eV_above_it_on_the_structures_mesh": [["C to 3 Ru (×4); C to 1 Ru (×4)", 0.0], ["C to 3 Ru (×3); C to 2 Ru; C to 1 Ru (×2)", 0.11], ["C to 3 Ru (×3); C to 2 Ru; C to 1 Ru (×2)", 0.14], ["C to 3 Ru (×3); C to 1 Ru", 0.33]], "structure_Å": "C1 0.00 0.00 1.37; C2 0.35 -1.28 1.70; C3 0.07 -2.50 2.38; H4 -0.87 -2.56 2.95; C5 0.88 -3.67 2.34; H6 0.45 -4.57 2.80; C7 2.34 -3.75 2.06; C8 2.76 -4.89 1.26; C9 3.18 -2.58 2.17; H10 2.79 -1.73 2.74; C11 4.29 -2.39 1.30; Ru(s) -1.34 -0.88 0.04; Ru(s) 1.45 -0.84 0.01; Ru(s) 0.08 1.55 0.11; Ru(s) 0.05 -3.23 0.20; Ru(s) 2.76 -3.16 0.02; Ru(s) 1.35 -5.62 0.05; Ru(s) 4.21 -5.59 0.10; Ru(s) 5.59 -3.23 0.08; Ru(s) 4.17 -0.77 0.06"}, "run_times": ["a search for a fragment's poses with the learned potential PET-MAD (75 atoms): 595 s on 16 vCPUs (AMD EPYC).", "relaxations with a learned potential, and not DFT (75 atoms): 27 s on one shared H100.", "rev-vdW-DF2 relaxation of a slab, 6 runs (64 to 75 atoms): 29 to 112 s each on 16 vCPUs (AMD EPYC).", "rev-vdW-DF2 single point on a slab, with a search for lower electronic states, 3 runs (64 to 75 atoms): 18 to 319 s each on 16 vCPUs (AMD EPYC).", "r²SCAN+rVV10 single point on a slab, with a search for lower electronic states, 2 runs (64 to 75 atoms): 115 to 149 s each on 16 vCPUs (AMD EPYC).", "optB88-vdW single point on a slab, with a search for lower electronic states, 2 runs (64 to 75 atoms): 35 to 46 s each on 16 vCPUs (AMD EPYC).", "RPBE single point on a slab, with a search for lower electronic states, 2 runs (64 to 75 atoms): 31 to 34 s each on 16 vCPUs (AMD EPYC).", "rev-vdW-DF2 force constants of an adsorbate by finite differences in the DFT code, 2 runs (75 atoms): 363 to 504 s each on 16 vCPUs (AMD EPYC)."]}